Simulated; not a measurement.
{"property": "migration barrier, by several methods", "host": "ZnTe", "host_structure": "zinc-blende", "defect": "interstitial Ti", "charge": 1, "unpaired_electrons": 3, "definition": "The highest point of the lowest path that was found on which the guest can travel without end in at least one direction, counted from the defect's lowest form (a form is a relaxed local minimum), at a fixed charge and spin. As for diffusion in equilibrium, the path needn't pass through that form, though a guest that starts there has to get out of it first. The guest may take a host atom's site while that atom stays beside it (within 3.3 Å for the lowest form, unless the path has a lower one, and about 4.7 Å on the way, or 0.3 Å more in the larger cell). It leaves out the energy to form the defect, and any trapping at others. That path is r²SCAN's, for travel in all three dimensions. A rough first look in r²SCAN tried the charges +4, +3, +2, +1 and 0, and set aside 0, for which it had no lowest form that held its carriers. This one was taken as the lowest of the rest over part of the gap. It needn't be the stable one at a given Fermi level.", "in_every_method": "The structures are r²SCAN's, in fixed supercells on the host's r²SCAN lattice, and the other methods' values are at those. A method shares the doubts of those that it builds on. There is no zero-point, thermal or spin–orbit term, and the two functionals have no added dispersion term. The number of unpaired electrons is held. A charged cell has a uniform background, and no correction, which would nearly cancel in a barrier.", "check_against_measurements": "Only the two functionals were set against measurements of anything like this defect. The search can miss a lower form or path, which no later method would mend, and a measured barrier can include trapping or be along a harder direction.", "methods": [{"method": "r²SCAN", "program": "dft", "how": "Plane-wave PAW DFT, on the host's r²SCAN lattice, with the supercell fixed and all atoms free. Forms were relaxed from many starts and joined by climbing-image elastic bands, in r²SCAN at 420 eV, in 64 sites with 2×2×2 k-points. The search then went on from its low forms and hops in 128 sites with one mean-value k-point. In all it took 99 relaxations and 44 bands in r²SCAN. r²SCAN's barrier is from single points on the deciding structures, at 520 eV with 2×2×2 k-points. Those runs were made earlier, and aren't among the times below.", "known_error": "It missed 10 loosely measured barriers of interstitials, most in nitrides, by 0.43 eV on average (at worst 1.15 too low).", "barrier_eV": 1.41}, {"method": "HSE06", "program": "dft", "how": "r²SCAN's value, plus the change from r²SCAN to HSE06 in self-consistent single points, in 64 sites at 520 eV with 2×2×2 k-points.", "known_error": "With its own structures it did about as well as r²SCAN on those.", "barrier_eV": 1.48}, {"method": "RPA+ on r²SCAN's orbitals", "program": "dft", "how": "r²SCAN's value, plus the change from r²SCAN to exact exchange with random-phase correlation and a local short-range correction, evaluated once on r²SCAN's orbitals. That is for the whole cell of 64 sites at 500 eV, without the cores' correlation, at the one k-point (½, ½, 0).", "known_error": "It wasn't checked on this sort of defect, and was no nearer than r²SCAN to other guests' measured barriers. Another k-point moved its change by up to 0.24 eV in a test with a small gap, and by 0.03 or less in four others.", "barrier_eV": 1.42, "each_run_with_its_scf": ["71.5 minutes on 60 vCPUs, with 40 GiB", "87.2 minutes on 60 vCPUs, with 40 GiB"]}, {"method": "RPA+ on HSE06's orbitals", "program": "dft", "how": "HSE06's value, plus the change from HSE06 to exact exchange with random-phase correlation and a local short-range correction, evaluated once on HSE06's orbitals. That is for the whole cell of 64 sites at 500 eV, without the cores' correlation, at the one k-point (½, ½, 0).", "known_error": "It wasn't checked on this sort of defect, and was no nearer than r²SCAN to other guests' measured barriers. Other k-points moved its change by up to 0.05 eV in five hops in Si and Ge.", "barrier_eV": 1.43, "each_run_with_its_scf": ["95.3 minutes on 60 vCPUs, with 57 GiB", "82.9 minutes on 60 vCPUs, with 57 GiB"]}, {"method": "CCSD(T) embedded in RPA+", "program": "dft", "how": "The value in RPA+ on HSE06's orbitals, plus the change when coupled cluster with singles, doubles and perturbative triples replaces it for a region around the defect, in the same cell and at the same k-point. It keeps about 8 to 11 virtual natural orbitals for each occupied one, with an MP2 correction for more. The rest of the crystal stays in RPA+.", "known_error": "It wasn't checked on this sort of defect, and was no nearer than r²SCAN to other guests' measured barriers. A larger region or more virtual orbitals moved it by up to 0.03 eV in five simple closed-shell hops.", "why_null": "It wasn't run, since a region of whole shells, with all the nearest neighbours of the atoms that change, would have over about 33 occupied orbitals, the limit that was set for these machines' memory.", "barrier_eV": null}], "structures": {"about": "r²SCAN's places in the smaller cell, in Å, of the atoms near the change, at the minimum and then at the saddle, where like atoms are paired by nearness. The saddle needn't lie beside the minimum, so the arrows needn't show a single hop, and an atom's periodic image may be nearer to the guest than the place that is shown.", "unit_cell_ang": [[6.114, 0.0, 0.0], [0.0, 6.114, 0.0], [0.0, 0.0, 6.114]], "supercell_ang": [[0.0, 0.0, 12.228], [12.228, 0.0, 0.0], [0.0, 12.228, 0.0]], "atoms": ["Ti 0.00 0.00 0.00 → -0.74 0.74 -0.73", "Zn -1.60 -1.61 -1.61 → -1.59 -1.70 -1.58", "Zn -1.62 1.60 1.62 → -1.59 1.58 1.70", "Zn 1.61 1.62 -1.60 → 1.70 1.59 -1.59", "Te 0.00 3.07 0.01 → 0.05 3.24 0.05", "Te 0.00 0.00 -3.06 → 0.05 -0.04 -3.24", "Te -3.07 0.00 0.00 → -3.25 -0.04 0.05", "Zn 1.61 -1.61 1.61 → 1.52 -1.52 1.52", "Te 3.07 0.00 0.00 → 3.08 0.00 0.00", "Te 0.00 -3.07 0.00 → 0.01 -3.08 0.01", "Te 0.01 0.00 3.07 → 0.01 0.00 3.08"]}, "run_times": ["r²SCAN single point, in the DFT code, 2 runs (65 atoms): 78 to 190 s each on 16 vCPUs (AMD EPYC).", "HSE06 single point, in the DFT code, 2 runs (65 atoms): 424 to 476 s each on 16 vCPUs (AMD EPYC).", "HSE06 single point, in the DFT code (65 atoms): 570 s on 60 vCPUs (Intel Xeon).", "RPA+ single point on r²SCAN's orbitals, in the DFT code, 2 runs (65 atoms): 4,290 to 5,234 s each on 60 vCPUs (Intel Xeon).", "RPA+ single point on HSE06's orbitals, in the DFT code, 2 runs (65 atoms): 4,976 to 5,719 s each on 60 vCPUs (Intel Xeon)."]}